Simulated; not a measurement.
{"formula": "LaGaP", "space_group": "C2/m", "property": "plasma frequency and Fermi velocity", "method": {"name": "r²SCAN+rVV10", "program": "The DFT code and BoltzTraP2 26.3.1", "known_error": "In our tests on 28 metals, its plasma frequencies missed the measured ones by 13% in the median and were mostly too high, most of all in the magnets Fe and FeSn, at 1.7 and 2.6 times the measured."}, "notes": ["BoltzTraP2 interpolated the bands from 402 irreducible k-points. The sums over the Fermi surface are at 300 K, without spin–orbit coupling. The plasma frequency is Drude's, unscreened. All electrons are taken to have one mean free path λ, which isn't calculated. Correlations that make electrons heavier are left out."], "values": {"plasma_frequency_eV": 4.52, "rms_fermi_velocity_1e5_m_per_s": 8.58, "resistivity_times_mean_free_path_1e-16_ohm_m2": 22.3, "lowest_plasma_frequency_eV": 2.62, "highest_plasma_frequency_eV": 5.21, "resistivity_times_mean_free_path_along_best_axis_1e-16_ohm_m2": 17.2, "resistivity_times_mean_free_path_along_worst_axis_1e-16_ohm_m2": 55.2}, "structure": {"cell": {"a": 5.973, "b": 5.957, "c": 8.38, "beta": 94.31}, "sites": [["La", "4i", 0.2296, 0, 0.3135], ["Ga", "4i", 0.2818, 0, 0.9485], ["P", "4i", 0.2696, 0, 0.6663]], "relaxed_in": "r²SCAN+rVV10", "starting_structure": "a calculated one from the Alexandria database"}, "ground_state": {"method": "r²SCAN+rVV10", "program": "dft", "energy_above_hull_meV_per_atom": 92, "magnetic_order": "none"}, "notes_on_the_results": {"notes": ["The plasma frequency is 5.21 eV along b, 5.21 along a and 2.62 normal to the ab plane, with a root mean square of 4.52. On their own k-mesh, these sums have 0.26 states per eV and atom at the Fermi level.", "The resistivity times λ is 17.2 × 10⁻¹⁶ Ω m² along b, 17.2 along a and 55.2 normal to the ab plane, with a harmonic mean of 22.3."]}, "run_times": {"this_property": ["r²SCAN+rVV10 single point with band energies, 3 runs (6 atoms, 384 k-points): from 7 s (bands at 402 k-points) to 11 s (bands at 320 k-points) on 16 vCPUs (AMD EPYC), summing to 27 s.", "BoltzTraP2, band interpolation and Boltzmann transport, 2 runs (6 atoms, 4 bands): 8 s (150 irreducible k-points) and 8 s (402 irreducible k-points) on 4 vCPUs (AMD EPYC).", "Together these used 8.3 vCPU-minutes."]}}